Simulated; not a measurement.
{"formula": "PrAuGe", "space_group": "P6_3mc", "property": "relaxed structure and formation energy", "method": {"name": "r²SCAN", "program": "our DFT code", "known_error": "On compounds of trivalent lanthanides with 4f in the core in our tests, it missed measured volumes by 1.5% and five formation enthalpies by 0.1 eV per atom on average. Its competing phases and elements may have used one too. Put on one zero, their energies agreed within 0.13 meV per atom in nine of ten, but about one magnetic run in fifty ended in another state."}, "notes": ["A learned potential took the relaxation's first steps, and DFT finished it. No distortion of lower symmetry was looked for, except any that an order of spins or orbitals brings, so the crystal may be unstable against one.", "The values with spin–orbit coupling rest on a further run, with no atom moved. All the others leave it out. The coupling's change in the states at the Fermi level is from a coarse mesh of k-points, which in our tests left it up to 0.06 per eV per atom off.", "The hull is built from a list of measured and predicted phases of these elements, in the same method. Most of those were relaxed by a learned potential and then loosely by DFT, which in a few left the potential's cell as it was.", "The states at the Fermi level are averaged over about 0.1 eV.", "The formation energy is relative to double hcp Pr, fcc Au and diamond Ge.", "Pr is calculated as trivalent, with its 4f electrons held in the core, so their moment and levels are left out. Its PAW file is pslibrary's, regenerated with an added f projector that was set by agreement with VASP.", "Holding 4f in the core leaves false steps in formation energy from one lanthanide to the next. The energy above the hull mostly cancels these steps. A frozen 4f shell overstates the lanthanides' contraction. In our r²SCAN tests against measured cells, insulators' volumes were typically 2% too large with Pr or Nd and 1 to 2% too small with Dy to Tm, against 0.5% too large with Y, La or Lu.", "Its values with spin–orbit coupling are our DFT code's without it, plus the changes that VASP finds in r²SCAN, since our DFT code can't add it with our PAW files that hold 4f electrons in the core."], "structure": {"cell": {"a": 4.449, "c": 8.122}, "sites": [["Pr", "2a", 0, 0, 0], ["Au", "2b", "1/3", "2/3", 0.2361], ["Ge", "2b", "1/3", "2/3", 0.7729]], "relaxed_in": "r²SCAN", "before_relaxation": {"source": "a calculated one from the Materials Project", "space_group": "P6_3mc", "cell": {"a": 4.466, "c": 8.029}, "sites": [["Pr", "2a", 0, 0, 0], ["Au", "2b", "1/3", "2/3", 0.2354], ["Ge", "2b", "1/3", "2/3", 0.7767]]}}, "values": {"formation_energy_eV_per_atom": -0.926, "energy_above_hull_meV_per_atom": 0, "band_gap_eV": 0.0, "states_at_fermi_level_per_eV_per_atom": 0.28, "unenhanced_sommerfeld_coefficient_mJ_per_K2_per_mol_of_atoms": 0.65, "density_g_per_cm3": 9.79, "volume_Å3_per_atom": 23.21, "magnetic_order_without_4f_moments": "none", "formation_energy_with_spin_orbit_eV_per_atom": -0.926, "band_gap_with_spin_orbit_eV": 0.0, "states_at_fermi_level_with_spin_orbit_per_eV_per_atom": 0.28, "dimensions_of_bonding": 3, "is_polar": true, "nearest_neighbours_Å": {"Au–Ge": 2.59, "Pr–Ge": 3.16}, "neighbours": {"Pr": "6 Ge (3 at 3.16 and 3 at 3.39 Å) and 6 Au (3 at 3.21 and 3 at 3.35 Å)", "Au": "3 Ge at 2.59 Å and 6 Pr (3 at 3.21 and 3 at 3.35 Å)", "Ge": "3 Au at 2.59 Å and 6 Pr (3 at 3.16 and 3 at 3.39 Å)"}, "lowest_mixture_of_other_formulas": [{"formula": "Pr3Au4Ge2", "space_group": "C2/m", "share_of_atoms": 0.5, "formation_energy_eV_per_atom": -0.885, "structure_is_from": "Alexandria"}, {"formula": "Pr3Au2Ge4", "space_group": "C2/m", "share_of_atoms": 0.5, "formation_energy_eV_per_atom": -0.882, "structure_is_from": "OQMD"}], "energy_above_that_mixture_meV_per_atom": -43}, "notes_on_the_results": {"notes": ["Another structure of this formula, one built by analogy in space group P6_3/mmc, lies 5 meV per atom above the crystal, which counts as a tie, and has nearly the same volume.", "The relaxed crystal is itself among the listed phases, one from the Materials Project, and the Materials Project or the COD lists a sample in its space group.", "No lower state came from starting with parallel spins.", "Its electrons could fill whole bands, but these overlap the next by at least 0.90 eV."]}, "run_times": {"relaxation_and_ground_state": ["The learned potential PET-OMat, first guess at the structure, which DFT may not use (6 atoms): 6 s on 4 vCPUs (AMD EPYC).", "Our DFT code, r²SCAN single point, 5 runs (6 atoms): from 8 s (75 k-points, spin-polarised) to 14 s (320 k-points, spin-polarised, light settings) on 4 vCPUs (AMD EPYC), summing to 54 s.", "Our DFT code, r²SCAN relaxation (6 atoms, 405 k-points, 8 steps): 22 s on 4 vCPUs (AMD EPYC).", "Our DFT code, r²SCAN relaxation (6 atoms, 726 k-points, 5 steps): 13 s on 16 vCPUs (AMD EPYC).", "Our DFT code, r²SCAN single point with band energies (6 atoms, 405 k-points, bands at 147 k-points): 25 s on 4 vCPUs (Intel Xeon)."]}}